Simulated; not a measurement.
{"material": "RuAl(110) on PtCoO₂(01−12) (delafossite structure)", "family": "metal films on ceramics with which they would react", "design": {"metal": "RuAl(110)", "substrate": "PtCoO2(01-12)"}, "interface": "RuAl(110) on PtCoO₂(01−12) (delafossite structure)", "metal_structure": "caesium chloride", "model": "A clean film on a clean face, at 0 K. It is strained to a common cell with at least six of its atoms to a layer, and never to a smaller one or a multiple of that, even where the two lattices match, so it usually meets the face at many different sites. The work of adhesion is the work to part them, or twice the metal's surface energy if that is less. The contact angle follows from it by the Young–Dupré equation.", "method": "r²SCAN+rVV10 with PAW at 450 eV, in the DFT code. The learned potential PET-MAD searched for the face's reconstruction and the film's placing, and DFT relaxed the lowest that it found, with the ceramic's lower half held and the film's outer layers rigid. There is no dipole correction. Each material's crystal and surface energy, and an insulator's band edges, were calculated once beforehand, and aren't among this design's timed runs.", "check_against_measurements": {"summary": "This method failed its check. On 45 pairs that would react, changes in the work of adhesion were 1.3 J/m² from those of liquid drops, mostly read at second hand, where 0.45 was allowed and predicting none gives 0.94. Under half of the large changes had the right sign. The drops' works were divided by 0.78, for temperature. A real drop lies on the products of its reaction, while this film lies on the unreacted crystal. The angle was not scored, and the height and any barrier are unchecked.", "properties": {}}, "known_limit": "There is no Hubbard U, and no spin unless the metal is a magnet, so the oxide's metal ions at the cut face may be poorly described.", "warnings": ["The film is perfectly ordered, and none of its elements is let gather at a face. Its contact angle is only formal."], "work_of_adhesion_J_per_m2": 2.92, "work_to_part_J_per_m2": 2.92, "work_to_part_before_sides_relax_J_per_m2": 3.23, "work_to_part_by_PET_MAD_J_per_m2": 2.54, "given_back_as_sides_relax_J_per_m2": {"film": 0.04, "ceramic": 0.27}, "contact_angle_degrees": 85, "metal_surface_energy_J_per_m2": 2.7, "ceramic_surface_energy_mean_of_both_faces_J_per_m2": 1.89, "first_layer_above_highest_ceramic_atom_angstrom": 1.72, "first_layer_to_nearest_ceramic_atom": {"Al–O": {"least_angstrom": 1.97, "mean_angstrom": 2.48, "film_atoms": 4, "film_atoms_near_the_least": 2, "near_means_within_angstrom": 0.35}, "Al–Co": {"least_angstrom": 2.71, "mean_angstrom": 2.9, "film_atoms": 4, "film_atoms_near_the_least": 2, "near_means_within_angstrom": 0.35}, "Al–Pt": {"least_angstrom": 2.73, "mean_angstrom": 2.9, "film_atoms": 4, "film_atoms_near_the_least": 4, "near_means_within_angstrom": 0.35}, "Ru–O": {"least_angstrom": 1.98, "mean_angstrom": 2.66, "film_atoms": 4, "film_atoms_near_the_least": 1, "near_means_within_angstrom": 0.35}, "Ru–Co": {"least_angstrom": 2.4, "mean_angstrom": 3.13, "film_atoms": 4, "film_atoms_near_the_least": 2, "near_means_within_angstrom": 0.35}, "Ru–Pt": {"least_angstrom": 2.6, "mean_angstrom": 3.21, "film_atoms": 4, "film_atoms_near_the_least": 2, "near_means_within_angstrom": 0.35}}, "in_the_top_angstrom_of_a_cell_of_the_bare_face": "1 O, 1 Co and 1 Pt", "area_angstrom2": 51.8, "film_principal_strains": [0.0311, 0.0016], "angle_as_laid_between_film_shortest_in_plane_bond_and_face_shortest_repeat_degrees": 36.1, "k_mesh": [4, 3, 1], "crystals": ["PtCoO₂ is indexed in R-3m, with a = 2.811 Å, c = 17.763 Å, as DFT relaxed it. It started from the Materials Project's entry mp-19210, which PET-MAD relaxed first.", "RuAl is indexed in Pm-3m, with a = 2.977 Å, as DFT relaxed it. It started from the Crystallography Open Database's entry 1527371, which PET-MAD relaxed first."], "structure_relaxed_by_PET_MAD": {"cell_angstrom": [[0.0, 6.14, 0.0], [-8.434, 0.0, 0.0], [0.0, 0.0, 27.194]], "elements": ["O", "O", "O", "Co", "Co", "Co", "Pt", "Pt", "Pt", "O", "O", "O", "O", "O", "O", "Co", "Co", "Co", "Pt", "Pt", "Pt", "O", "O", "O", "O", "O", "O", "Co", "Co", "Co", "Pt", "Pt", "Pt", "O", "O", "O", "O", "O", "O", "Co", "Co", "Co", "Pt", "Pt", "Pt", "O", "O", "O", "Al", "Al", "Al", "Al", "Ru", "Ru", "Ru", "Ru", "Al", "Al", "Al", "Al", "Ru", "Ru", "Ru", "Ru", "Al", "Al", "Al", "Al", "Ru", "Ru", "Ru", "Ru", "Al", "Al", "Al", "Al", "Ru", "Ru", "Ru", "Ru"], "positions_angstrom": [[-5.624, 3.188, 5.5], [-2.812, 3.188, 5.5], [-0.001, 3.188, 5.5], [-4.218, 4.258, 6.016], [-1.407, 4.258, 6.016], [-7.029, 4.258, 6.016], [-5.624, 1.312, 6.072], [-2.812, 1.312, 6.072], [-0.001, 1.312, 6.072], [-5.623, 5.479, 6.495], [-2.812, 5.479, 6.495], [-0.001, 5.479, 6.495], [-4.217, 3.852, 7.828], [-1.406, 3.852, 7.828], [-7.028, 3.852, 7.828], [-5.623, 5.004, 8.325], [-2.811, 5.004, 8.325], [0.0, 5.004, 8.325], [-4.217, 1.933, 8.358], [-1.405, 1.933, 8.358], [-7.028, 1.933, 8.358], [-4.217, 0.008, 8.867], [-1.406, 0.008, 8.867], [-7.028, 0.008, 8.867], [-5.628, 4.508, 10.16], [-2.806, 4.508, 10.159], [0.001, 4.503, 10.168], [-4.217, 5.654, 10.689], [-1.401, 5.646, 10.701], [-7.034, 5.646, 10.701], [-5.647, 2.571, 10.663], [-2.788, 2.571, 10.663], [-8.434, 2.577, 10.701], [-5.642, 0.651, 11.215], [-2.792, 0.65, 11.215], [-0.0, 0.65, 11.225], [-4.216, 5.135, 12.502], [-1.401, 5.166, 12.568], [-7.034, 5.165, 12.567], [-5.603, 0.131, 13.11], [-2.832, 0.135, 13.108], [-0.001, 0.169, 13.082], [-4.217, 3.191, 12.915], [-1.418, 3.246, 13.122], [-7.02, 3.245, 13.123], [-4.219, 1.26, 13.469], [-1.433, 1.274, 13.748], [-7.004, 1.273, 13.749], [-2.096, 2.057, 15.449], [-6.34, 2.054, 15.446], [-2.111, 5.045, 15.476], [-6.327, 5.046, 15.474], [-4.219, 3.569, 15.467], [-0.002, 3.595, 15.456], [-4.218, 0.494, 15.304], [-0.004, 0.539, 15.466], [-4.219, 1.992, 17.498], [-0.001, 2.071, 17.545], [-4.219, 5.107, 17.545], [-0.001, 5.101, 17.513], [-2.126, 3.556, 17.528], [-6.312, 3.556, 17.527], [-2.101, 0.492, 17.467], [-6.335, 0.491, 17.465], [-2.11, 2.026, 19.589], [-6.327, 2.026, 19.589], [-2.11, 5.096, 19.589], [-6.327, 5.096, 19.589], [-4.219, 3.562, 19.589], [-0.002, 3.562, 19.589], [-4.219, 0.492, 19.589], [-0.002, 0.492, 19.589], [-4.219, 2.026, 21.694], [-0.002, 2.026, 21.694], [-4.219, 5.096, 21.694], [-0.002, 5.096, 21.694], [-2.11, 3.562, 21.694], [-6.327, 3.562, 21.694], [-2.11, 0.492, 21.694], [-6.327, 0.492, 21.694]]}, "structure_relaxed_by_DFT": {"cell_angstrom": [[0.0, 6.14, 0.0], [-8.434, 0.0, 0.0], [0.0, 0.0, 27.194]], "elements": ["O", "O", "O", "Co", "Co", "Co", "Pt", "Pt", "Pt", "O", "O", "O", "O", "O", "O", "Co", "Co", "Co", "Pt", "Pt", "Pt", "O", "O", "O", "O", "O", "O", "Co", "Co", "Co", "Pt", "Pt", "Pt", "O", "O", "O", "O", "O", "O", "Co", "Co", "Co", "Pt", "Pt", "Pt", "O", "O", "O", "Al", "Al", "Al", "Al", "Ru", "Ru", "Ru", "Ru", "Al", "Al", "Al", "Al", "Ru", "Ru", "Ru", "Ru", "Al", "Al", "Al", "Al", "Ru", "Ru", "Ru", "Ru", "Al", "Al", "Al", "Al", "Ru", "Ru", "Ru", "Ru"], "positions_angstrom": [[-5.624, 3.188, 5.5], [-2.812, 3.188, 5.5], [-0.001, 3.188, 5.5], [-4.218, 4.258, 6.016], [-1.407, 4.258, 6.016], [-7.029, 4.258, 6.016], [-5.624, 1.312, 6.072], [-2.812, 1.312, 6.072], [-0.001, 1.312, 6.072], [-5.623, 5.479, 6.495], [-2.812, 5.479, 6.495], [-0.001, 5.479, 6.495], [-4.217, 3.852, 7.828], [-1.406, 3.852, 7.828], [-7.028, 3.852, 7.828], [-5.623, 5.004, 8.325], [-2.811, 5.004, 8.325], [0.0, 5.004, 8.325], [-4.217, 1.933, 8.358], [-1.405, 1.933, 8.358], [-7.028, 1.933, 8.358], [-4.217, 0.008, 8.867], [-1.406, 0.008, 8.867], [-7.028, 0.008, 8.867], [-5.628, 4.506, 10.165], [-2.806, 4.506, 10.165], [0.0, 4.507, 10.17], [-4.217, 5.654, 10.694], [-1.404, 5.654, 10.703], [-7.03, 5.654, 10.703], [-5.64, 2.574, 10.671], [-2.793, 2.574, 10.671], [-8.434, 2.582, 10.7], [-5.634, 0.658, 11.21], [-2.8, 0.658, 11.21], [0.0, 0.664, 11.219], [-4.217, 5.134, 12.5], [-1.393, 5.169, 12.544], [-7.041, 5.169, 12.544], [-5.601, 0.135, 13.115], [-2.833, 0.135, 13.115], [-0.0, 0.161, 13.096], [-4.217, 3.194, 12.954], [-1.413, 3.244, 13.076], [-7.021, 3.244, 13.075], [-4.217, 1.262, 13.499], [-1.448, 1.305, 13.718], [-6.987, 1.306, 13.718], [-2.095, 2.036, 15.425], [-6.338, 2.037, 15.425], [-2.127, 5.07, 15.443], [-6.305, 5.07, 15.442], [-4.216, 3.548, 15.527], [0.001, 3.574, 15.415], [-4.217, 0.514, 15.336], [0.001, 0.496, 15.473], [-4.216, 1.967, 17.512], [0.0, 2.09, 17.531], [-4.217, 5.136, 17.543], [0.0, 5.08, 17.5], [-2.133, 3.559, 17.482], [-6.3, 3.559, 17.482], [-2.079, 0.496, 17.444], [-6.355, 0.496, 17.444], [-2.108, 2.034, 19.559], [-6.325, 2.034, 19.559], [-2.108, 5.104, 19.559], [-6.325, 5.104, 19.559], [-4.217, 3.569, 19.559], [0.0, 3.569, 19.559], [-4.217, 0.499, 19.559], [0.0, 0.499, 19.559], [-4.217, 2.034, 21.664], [0.0, 2.034, 21.664], [-4.217, 5.104, 21.664], [0.0, 5.104, 21.664], [-2.108, 3.569, 21.664], [-6.325, 3.569, 21.664], [-2.108, 0.499, 21.664], [-6.325, 0.499, 21.664]]}, "notes_on_the_results": {"warnings": ["By PET-MAD's energies of known phases, these two would react, by 0.66 eV an atom. This is their contact before any new phase has grown."]}, "run_times": ["search of a film's placings with PET-MAD (80 atoms): 29 s on 16 vCPUs (Intel Xeon).", "r²SCAN+rVV10 relaxation of a slab, 5 runs (32 to 80 atoms): 26 to 189 s each on 16 vCPUs (AMD EPYC, Intel Xeon)."]}